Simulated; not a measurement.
{"formula": "Mg3AuN", "space_group": "Pm-3m", "property": "Bader charges", "method": {"name": "r²SCAN, with Bader's analysis of the density", "program": "our DFT code", "known_error": "In our tests on over 100 crystals, our DFT code's and VASP's mean charges of an element differed by 0.01 e in the median, and by about 0.3 e at most, in perchlorates, where our DFT code's match a calculation with all the electrons."}, "notes": ["A Bader charge is not an oxidation state: in a salt it's usually smaller, and in an alloy it also counts how the atoms share the space.", "Our own script averages the atoms' charges, and gives any maximum of the density on a bond between two like atoms of a non-metal or metalloid to those atoms.", "Electrons between the atoms, as in an electride, count as an atom's unless the density has a maximum there.", "The values leave out spin–orbit coupling."], "values": {"mean_charges_e": {"Mg": 1.64, "Au": -2.45, "N": -2.47}, "mean_basin_volumes_Å3": {"Mg": 5.7, "Au": 39.5, "N": 19.3}}, "structure": {"cell": {"a": 4.231}, "sites": [["Mg", "3c", 0, 0.5, 0.5], ["Au", "1a", 0, 0, 0], ["N", "1b", 0.5, 0.5, 0.5]], "relaxed_in": "r²SCAN", "starting_structure": "a calculated one from the Open Quantum Materials Database"}, "ground_state": {"method": "r²SCAN", "program": "our DFT code", "energy_above_hull_meV_per_atom": 81, "magnetic_order": "none"}, "run_times": {"this_property": ["Our DFT code, r²SCAN single point with Bader charges (5 atoms, 1,372 k-points): 5 s on 4 vCPUs (AMD EPYC)."]}}